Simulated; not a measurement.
{"series": "interstitial O in a stack of amorphous Al₂O₃ on amorphous SiO₂, by its depth at interface 1, amorphous Al₂O₃ under amorphous SiO₂", "what_changes": "its depth, and with it the local bonds and strain, and the potential of any built-in field, which in a glass is an accident of this small cell", "about": "These values are gathered from the members' own records, and the series may have further members that aren't given here. A pair of members is compared in the methods that have both. The methods disagree on it if two put it in opposite orders, each by more than any stated margin, and it's otherwise too close to tell if one is within that margin. Signs are counted likewise. A percentage is null where the mean size is within the margin. Agreement between methods doesn't show that they're right.", "quantities": [{"quantity": "the formation energy of charge −2, in eV, with atoms exchanged with their elements and the Fermi level at the valence edge of amorphous Al₂O₃"}, {"quantity": "the level −1/−2, in eV over the valence edge of amorphous Al₂O₃", "methods_and_checks": ["Plane-wave PAW DFT, with waves that fade out about a cutoff of 510 eV and end at 561, the one k-point (¼, ¼, ¼) and 0.01 eV of Gaussian smearing. The meta-GGA r²SCAN and the screened hybrid HSE06 each relaxed all the atoms, at a fixed lattice. Each cell is a periodic stack of 200 to 350 atoms or so, and a charge's images are corrected for in a model of layered dielectrics. Each charge has the lowest form that a search found near that site with the charge kept at the defect. Where a level lies outside the stack's gap, one of its charges is only metastable, and may lie several eV over a form that gives its carrier to the bands. A layer's band edges are calculated apart, in the same functional on a k-mesh, and lined up by the potential at its inner atoms. They are the bulk material's, and lack a thin layer's confinement, though a monolayer's are those of the lone sheet. A crystal's have r²SCAN's shift from spin–orbit coupling, which nothing else has, and a glass's lie in the tails of its bands. Against 10 measured levels of dangling bonds at Si and SiC under SiO₂, HSE06 was 0.58 eV off on average (28% of the gap). That failed our check, as it did no better between like cases than predicting no change. On Si its +1/0 levels were on average 0.31 eV too low (28%), and its 0/−1 levels 0.13 eV too high (12%). Against 46 measured levels of main-group defects in bulk crystals, placed in the middle of such stacks' channels, HSE06 gave a value for 43, and was 0.13 eV off on average (7% of the gap). That missed our marks, but beat predicting no change between like cases. Against 24 measured levels of transition metals placed likewise, HSE06 was 0.18 eV off on average (13% of the gap). That passed our check. Against 9 measured levels in insulators, which are less surely assigned, HSE06 gave a value for 7, and was 0.54 eV off on average (8% of the insulator's calculated gap), mostly too low. That missed our marks, but beat predicting no change between like cases. Against 36 measured valence offsets at insulators, HSE06 was 0.73 eV off on average (36% of their size), mostly too low. That missed our marks, but beat predicting no change between like cases. HSE06's isotropic hyperfine couplings were a median of 22% from 9 measured ones. That missed our marks, but beat predicting no change between like cases."], "members": [{"member": "in charge −1, 5.1 Å into the amorphous Al₂O₃ from interface 1, amorphous Al₂O₃ under amorphous SiO₂; in charge −2, 3.9 Å into the amorphous Al₂O₃ from interface 2, amorphous Al₂O₃ over amorphous SiO₂ (started beside O175)", "note": "In HSE06 these two charges are never the lowest together. In HSE06 these atoms have left their sites in the clean stack, by up to 1.8 Å: in charge +1 and 0, O188; in charge −1 and −2, O175, O188 and O191. The energies and levels of such a charge include that rearrangement. In HSE06's charge −2 the added atom has displaced one of the stack's own, which leaves O191 as the interstitial. A cell of twice the area moves HSE06's energy of charge −1 by +0.19 eV and −2 by +0.24 eV, so the values aren't converged to better than that."}, {"member": "in charge −1, 3.8 Å into the amorphous Al₂O₃ from interface 1, amorphous Al₂O₃ under amorphous SiO₂; in charge −2, 3.8 Å into the amorphous Al₂O₃ from interface 1, amorphous Al₂O₃ under amorphous SiO₂ (started beside O194)", "note": "In HSE06 these two charges are never the lowest together. In HSE06 these atoms have left their sites in the clean stack, by up to 1.6 Å: in charge 0, −1 and −2, O194. The energies and levels of such a charge include that rearrangement. In charge 0 the atoms ended in different forms in HSE06 and r²SCAN, so part of their difference is one of structure. A cell of twice the area moves HSE06's energy of charge −1 by +0.24 eV and −2 by +0.46 eV, so the values aren't converged to better than that. In HSE06's charge 0 the atoms that have moved or rebonded reach nearly or right across the cell, so that form may need its own periodic images. ", "HSE06": 1.48, "HISS": 2.04, "TASK": 0.73}, {"member": "in charge −1, 3.6 Å into the amorphous Al₂O₃ from interface 1, amorphous Al₂O₃ under amorphous SiO₂; in charge −2, 3.7 Å into the amorphous Al₂O₃ from interface 1, amorphous Al₂O₃ under amorphous SiO₂ (started beside O196)", "note": "In HSE06 these two charges are never the lowest together. In charge +1 the atoms ended in different forms in HSE06 and r²SCAN, so part of their difference is one of structure.", "HSE06": 1.53, "HISS": 2.0, "TASK": 0.85, "r²SCAN": 0.87}, {"member": "in charge −1, 2.7 Å into the amorphous Al₂O₃ from interface 1, amorphous Al₂O₃ under amorphous SiO₂; in charge −2, 2.5 Å into the amorphous Al₂O₃ from interface 1, amorphous Al₂O₃ under amorphous SiO₂ (started beside O98)", "note": "In HSE06 these two charges are never the lowest together. In HSE06 these atoms have left their sites in the clean stack, by up to 2.2 Å: in charge +2, +1 and 0, O94; in charge −1, O62 and O194; in charge −2, O194. The energies and levels of such a charge include that rearrangement. In HSE06's charge −1 and −2 the stack has rebonded well beyond the defect, and an atom over 5 Å away has moved by over 1 Å. Its energy and levels include that rearrangement. In HSE06's charge +2, +1 and 0 the added atom has pushed one of the stack's own over 2 Å away. The place given is the added atom's, and the trap may lie several Å from it. In HSE06's charge +2, +1, 0, −1 and −2 the atoms that have moved or rebonded reach nearly or right across the cell, so that form may need its own periodic images. In HSE06 the far atoms' potential fits the model of charge −2 poorly, so its correction is less sure.", "HISS": 1.35, "TASK": -0.48, "r²SCAN": 0.04}, {"member": "in charge −1, 0.8 Å into the amorphous Al₂O₃ from interface 1, amorphous Al₂O₃ under amorphous SiO₂; in charge −2, 3.7 Å into the amorphous Al₂O₃ from interface 1, amorphous Al₂O₃ under amorphous SiO₂ (started beside O128)", "note": "In HSE06's charge −1 and −2 the stack has rebonded well beyond the defect, and an atom over 5 Å away has moved by over 1 Å. Its energy and levels include that rearrangement. In HSE06's charge +1, 0 and −2 the added atom has displaced one of the stack's own, which leaves O98 or O96 as the interstitial. In HSE06's charge −1 the added atom has pushed one of the stack's own over 2 Å away. The place given is the added atom's, and the trap may lie several Å from it. A cell of twice the area moves HSE06's energy of charge −2 by +0.47 eV, so the values aren't converged to better than that. In HSE06's charge −1 the atoms that have moved or rebonded reach nearly or right across the cell, so that form may need its own periodic images. In HSE06 the far atoms' potential fits the model of charge −2 poorly, so its correction is less sure.", "HSE06": 1.19, "HISS": 1.72, "TASK": 0.11, "r²SCAN": 0.44}, {"member": "in charge −1, 1.2 Å into the amorphous Al₂O₃ from interface 1, amorphous Al₂O₃ under amorphous SiO₂; in charge −2, 1.1 Å into the amorphous Al₂O₃ from interface 1, amorphous Al₂O₃ under amorphous SiO₂ (started beside O124)", "note": "In HSE06 these two charges are never the lowest together. In HSE06 these atoms have left their sites in the clean stack, by up to 1.8 Å: in charge −1, O54 and O166; in charge −2, O54. The energies and levels of such a charge include that rearrangement. In charge +1 the atoms ended in different forms in HSE06 and r²SCAN, so part of their difference is one of structure. In HSE06's charge −1 and −2 the stack has rebonded well beyond the defect, and an atom over 5 Å away has moved by over 1 Å. Its energy and levels include that rearrangement. In HSE06's charge −1 the added atom has displaced one of the stack's own, which leaves O54 as the interstitial. A cell of twice the area moves HSE06's energy of charge +1 by -0.28 eV and 0 by -0.18 eV, so the values aren't converged to better than that. In a cell of twice the area, charge +1 and 0 relaxed to other bonds, which is part of its change there. In HSE06's charge −2 the atoms that have moved or rebonded reach nearly or right across the cell, so that form may need its own periodic images. ", "HSE06": 1.29, "HISS": 1.77, "TASK": 0.38, "r²SCAN": 0.63}, {"member": "in charge −1, 0.3 Å into the amorphous Al₂O₃ from interface 1, amorphous Al₂O₃ under amorphous SiO₂; in charge −2, 1.9 Å into the amorphous Al₂O₃ from interface 1, amorphous Al₂O₃ under amorphous SiO₂ (started beside O118)", "note": "In HSE06 these two charges are never the lowest together. In HSE06's charge 0 the added atom has displaced one of the stack's own, which leaves O62 as the interstitial. In HSE06's charge −2 the atoms that have moved or rebonded reach nearly or right across the cell, so that form may need its own periodic images. ", "HSE06": 0.49, "HISS": 1.03, "TASK": -0.35, "r²SCAN": -0.29}, {"member": "in charge −1, 5.1 Å into the amorphous SiO₂ from interface 1, amorphous Al₂O₃ under amorphous SiO₂; in charge −2, 4.6 Å into the amorphous SiO₂ from interface 1, amorphous Al₂O₃ under amorphous SiO₂ (started beside O211)", "note": "In HSE06 these two charges are never the lowest together. A cell of twice the area moves HSE06's energy of charge +1 by -0.27 eV, 0 by -0.21 eV and −1 by -0.21 eV, so the values aren't converged to better than that.", "HSE06": 3.01, "HISS": 3.71, "TASK": 2.12, "r²SCAN": 2.12}]}, {"quantity": "the level 0/−2, in eV over the valence edge of amorphous Al₂O₃", "methods_and_checks": ["Plane-wave PAW DFT, with waves that fade out about a cutoff of 510 eV and end at 561, the one k-point (¼, ¼, ¼) and 0.01 eV of Gaussian smearing. The meta-GGA r²SCAN and the screened hybrid HSE06 each relaxed all the atoms, at a fixed lattice. Each cell is a periodic stack of 200 to 350 atoms or so, and a charge's images are corrected for in a model of layered dielectrics. Each charge has the lowest form that a search found near that site with the charge kept at the defect. Where a level lies outside the stack's gap, one of its charges is only metastable, and may lie several eV over a form that gives its carrier to the bands. A layer's band edges are calculated apart, in the same functional on a k-mesh, and lined up by the potential at its inner atoms. They are the bulk material's, and lack a thin layer's confinement, though a monolayer's are those of the lone sheet. A crystal's have r²SCAN's shift from spin–orbit coupling, which nothing else has, and a glass's lie in the tails of its bands. Against 10 measured levels of dangling bonds at Si and SiC under SiO₂, HSE06 was 0.58 eV off on average (28% of the gap). That failed our check, as it did no better between like cases than predicting no change. On Si its +1/0 levels were on average 0.31 eV too low (28%), and its 0/−1 levels 0.13 eV too high (12%). Against 46 measured levels of main-group defects in bulk crystals, placed in the middle of such stacks' channels, HSE06 gave a value for 43, and was 0.13 eV off on average (7% of the gap). That missed our marks, but beat predicting no change between like cases. Against 24 measured levels of transition metals placed likewise, HSE06 was 0.18 eV off on average (13% of the gap). That passed our check. Against 9 measured levels in insulators, which are less surely assigned, HSE06 gave a value for 7, and was 0.54 eV off on average (8% of the insulator's calculated gap), mostly too low. That missed our marks, but beat predicting no change between like cases. Against 36 measured valence offsets at insulators, HSE06 was 0.73 eV off on average (36% of their size), mostly too low. That missed our marks, but beat predicting no change between like cases. HSE06's isotropic hyperfine couplings were a median of 22% from 9 measured ones. That missed our marks, but beat predicting no change between like cases."], "members": [{"member": "in charge 0, 4.7 Å into the amorphous Al₂O₃ from interface 1, amorphous Al₂O₃ under amorphous SiO₂; in charge −2, 3.9 Å into the amorphous Al₂O₃ from interface 2, amorphous Al₂O₃ over amorphous SiO₂ (started beside O175)", "note": "In HSE06 these atoms have left their sites in the clean stack, by up to 1.8 Å: in charge +1 and 0, O188; in charge −1 and −2, O175, O188 and O191. The energies and levels of such a charge include that rearrangement. In HSE06's charge −2 the added atom has displaced one of the stack's own, which leaves O191 as the interstitial. A cell of twice the area moves HSE06's energy of charge −1 by +0.19 eV and −2 by +0.24 eV, so the values aren't converged to better than that.", "HSE06": 1.89, "HISS": 2.51, "r²SCAN": 0.97}, {"member": "in charge 0, 3.4 Å into the amorphous Al₂O₃ from interface 1, amorphous Al₂O₃ under amorphous SiO₂; in charge −2, 3.7 Å into the amorphous Al₂O₃ from interface 1, amorphous Al₂O₃ under amorphous SiO₂ (started beside O196)", "note": "In charge +1 the atoms ended in different forms in HSE06 and r²SCAN, so part of their difference is one of structure.", "HSE06": 1.83, "HISS": 2.46, "TASK": 0.84, "r²SCAN": 0.91}, {"member": "in charge 0, 2.0 Å into the amorphous Al₂O₃ from interface 1, amorphous Al₂O₃ under amorphous SiO₂; in charge −2, 3.8 Å into the amorphous Al₂O₃ from interface 1, amorphous Al₂O₃ under amorphous SiO₂ (started beside O194)", "note": "In HSE06 these atoms have left their sites in the clean stack, by up to 1.6 Å: in charge 0, −1 and −2, O194. The energies and levels of such a charge include that rearrangement. In charge 0 the atoms ended in different forms in HSE06 and r²SCAN, so part of their difference is one of structure. A cell of twice the area moves HSE06's energy of charge −1 by +0.24 eV and −2 by +0.46 eV, so the values aren't converged to better than that. In HSE06's charge 0 the atoms that have moved or rebonded reach nearly or right across the cell, so that form may need its own periodic images. ", "HSE06": 1.56, "HISS": 2.18, "TASK": 0.58, "r²SCAN": 0.64}, {"member": "in charge 0, 2.7 Å into the amorphous Al₂O₃ from interface 1, amorphous Al₂O₃ under amorphous SiO₂; in charge −2, 1.9 Å into the amorphous Al₂O₃ from interface 1, amorphous Al₂O₃ under amorphous SiO₂ (started beside O118)", "note": "In HSE06's charge 0 the added atom has displaced one of the stack's own, which leaves O62 as the interstitial. In HSE06's charge −2 the atoms that have moved or rebonded reach nearly or right across the cell, so that form may need its own periodic images. ", "HSE06": 1.25, "TASK": 0.27, "r²SCAN": 0.32}, {"member": "in charge 0, 6.2 Å into the amorphous SiO₂ from interface 1, amorphous Al₂O₃ under amorphous SiO₂; in charge −2, 1.1 Å into the amorphous Al₂O₃ from interface 1, amorphous Al₂O₃ under amorphous SiO₂ (started beside O124)", "note": "In HSE06 these atoms have left their sites in the clean stack, by up to 1.8 Å: in charge −1, O54 and O166; in charge −2, O54. The energies and levels of such a charge include that rearrangement. In charge +1 the atoms ended in different forms in HSE06 and r²SCAN, so part of their difference is one of structure. In HSE06's charge −1 and −2 the stack has rebonded well beyond the defect, and an atom over 5 Å away has moved by over 1 Å. Its energy and levels include that rearrangement. In HSE06's charge −1 the added atom has displaced one of the stack's own, which leaves O54 as the interstitial. A cell of twice the area moves HSE06's energy of charge +1 by -0.28 eV and 0 by -0.18 eV, so the values aren't converged to better than that. In a cell of twice the area, charge +1 and 0 relaxed to other bonds, which is part of its change there. In HSE06's charge −2 the atoms that have moved or rebonded reach nearly or right across the cell, so that form may need its own periodic images. ", "HSE06": 1.88, "HISS": 2.51}, {"member": "in charge 0, 5.6 Å into the amorphous SiO₂ from interface 1, amorphous Al₂O₃ under amorphous SiO₂; in charge −2, 4.6 Å into the amorphous SiO₂ from interface 1, amorphous Al₂O₃ under amorphous SiO₂ (started beside O211)", "note": "A cell of twice the area moves HSE06's energy of charge +1 by -0.27 eV, 0 by -0.21 eV and −1 by -0.21 eV, so the values aren't converged to better than that.", "HSE06": 3.4, "HISS": 4.05, "TASK": 2.59, "r²SCAN": 2.44}]}, {"quantity": "the formation energy of charge −1, in eV, with atoms exchanged with their elements and the Fermi level at the valence edge of amorphous Al₂O₃"}, {"quantity": "the level 0/−1, in eV over the valence edge of amorphous Al₂O₃", "methods_and_checks": ["Plane-wave PAW DFT, with waves that fade out about a cutoff of 510 eV and end at 561, the one k-point (¼, ¼, ¼) and 0.01 eV of Gaussian smearing. The meta-GGA r²SCAN and the screened hybrid HSE06 each relaxed all the atoms, at a fixed lattice. Each cell is a periodic stack of 200 to 350 atoms or so, and a charge's images are corrected for in a model of layered dielectrics. Each charge has the lowest form that a search found near that site with the charge kept at the defect. Where a level lies outside the stack's gap, one of its charges is only metastable, and may lie several eV over a form that gives its carrier to the bands. A layer's band edges are calculated apart, in the same functional on a k-mesh, and lined up by the potential at its inner atoms. They are the bulk material's, and lack a thin layer's confinement, though a monolayer's are those of the lone sheet. A crystal's have r²SCAN's shift from spin–orbit coupling, which nothing else has, and a glass's lie in the tails of its bands. Against 10 measured levels of dangling bonds at Si and SiC under SiO₂, HSE06 was 0.58 eV off on average (28% of the gap). That failed our check, as it did no better between like cases than predicting no change. On Si its +1/0 levels were on average 0.31 eV too low (28%), and its 0/−1 levels 0.13 eV too high (12%). Against 46 measured levels of main-group defects in bulk crystals, placed in the middle of such stacks' channels, HSE06 gave a value for 43, and was 0.13 eV off on average (7% of the gap). That missed our marks, but beat predicting no change between like cases. Against 24 measured levels of transition metals placed likewise, HSE06 was 0.18 eV off on average (13% of the gap). That passed our check. Against 9 measured levels in insulators, which are less surely assigned, HSE06 gave a value for 7, and was 0.54 eV off on average (8% of the insulator's calculated gap), mostly too low. That missed our marks, but beat predicting no change between like cases. Against 36 measured valence offsets at insulators, HSE06 was 0.73 eV off on average (36% of their size), mostly too low. That missed our marks, but beat predicting no change between like cases. HSE06's isotropic hyperfine couplings were a median of 22% from 9 measured ones. That missed our marks, but beat predicting no change between like cases."], "members": [{"member": "in charge 0, 4.7 Å into the amorphous Al₂O₃ from interface 1, amorphous Al₂O₃ under amorphous SiO₂; in charge −1, 5.1 Å into the amorphous Al₂O₃ from interface 1, amorphous Al₂O₃ under amorphous SiO₂ (started beside O175)", "note": "In HSE06 these two charges are never the lowest together. In HSE06 these atoms have left their sites in the clean stack, by up to 1.8 Å: in charge +1 and 0, O188; in charge −1 and −2, O175, O188 and O191. The energies and levels of such a charge include that rearrangement. In HSE06's charge −2 the added atom has displaced one of the stack's own, which leaves O191 as the interstitial. A cell of twice the area moves HSE06's energy of charge −1 by +0.19 eV and −2 by +0.24 eV, so the values aren't converged to better than that.", "HSE06": 2.35, "HISS": 3.04, "TASK": 1.29, "r²SCAN": 1.23}, {"member": "in charge 0, 3.4 Å into the amorphous Al₂O₃ from interface 1, amorphous Al₂O₃ under amorphous SiO₂; in charge −1, 3.6 Å into the amorphous Al₂O₃ from interface 1, amorphous Al₂O₃ under amorphous SiO₂ (started beside O196)", "note": "In HSE06 these two charges are never the lowest together. In charge +1 the atoms ended in different forms in HSE06 and r²SCAN, so part of their difference is one of structure.", "HISS": 2.93, "TASK": 0.84}, {"member": "in charge 0, 2.0 Å into the amorphous Al₂O₃ from interface 1, amorphous Al₂O₃ under amorphous SiO₂; in charge −1, 3.8 Å into the amorphous Al₂O₃ from interface 1, amorphous Al₂O₃ under amorphous SiO₂ (started beside O194)", "note": "In HSE06 these two charges are never the lowest together. In HSE06 these atoms have left their sites in the clean stack, by up to 1.6 Å: in charge 0, −1 and −2, O194. The energies and levels of such a charge include that rearrangement. In charge 0 the atoms ended in different forms in HSE06 and r²SCAN, so part of their difference is one of structure. A cell of twice the area moves HSE06's energy of charge −1 by +0.24 eV and −2 by +0.46 eV, so the values aren't converged to better than that. In HSE06's charge 0 the atoms that have moved or rebonded reach nearly or right across the cell, so that form may need its own periodic images. ", "TASK": 0.43, "r²SCAN": 0.5}, {"member": "in charge 0, 2.0 Å into the amorphous Al₂O₃ from interface 1, amorphous Al₂O₃ under amorphous SiO₂; in charge −1, 2.7 Å into the amorphous Al₂O₃ from interface 1, amorphous Al₂O₃ under amorphous SiO₂ (started beside O98)", "note": "In HSE06 these two charges are never the lowest together. In HSE06 these atoms have left their sites in the clean stack, by up to 2.2 Å: in charge +2, +1 and 0, O94; in charge −1, O62 and O194; in charge −2, O194. The energies and levels of such a charge include that rearrangement. In HSE06's charge −1 and −2 the stack has rebonded well beyond the defect, and an atom over 5 Å away has moved by over 1 Å. Its energy and levels include that rearrangement. In HSE06's charge +2, +1 and 0 the added atom has pushed one of the stack's own over 2 Å away. The place given is the added atom's, and the trap may lie several Å from it. In HSE06's charge +2, +1, 0, −1 and −2 the atoms that have moved or rebonded reach nearly or right across the cell, so that form may need its own periodic images. In HSE06 the far atoms' potential fits the model of charge −2 poorly, so its correction is less sure.", "HSE06": 1.72, "HISS": 2.49, "r²SCAN": 0.56}, {"member": "in charge 0, 2.6 Å into the amorphous Al₂O₃ from interface 1, amorphous Al₂O₃ under amorphous SiO₂; in charge −1, 0.8 Å into the amorphous Al₂O₃ from interface 1, amorphous Al₂O₃ under amorphous SiO₂ (started beside O128)", "note": "In HSE06 these two charges are never the lowest together. In HSE06's charge −1 and −2 the stack has rebonded well beyond the defect, and an atom over 5 Å away has moved by over 1 Å. Its energy and levels include that rearrangement. In HSE06's charge +1, 0 and −2 the added atom has displaced one of the stack's own, which leaves O98 or O96 as the interstitial. In HSE06's charge −1 the added atom has pushed one of the stack's own over 2 Å away. The place given is the added atom's, and the trap may lie several Å from it. A cell of twice the area moves HSE06's energy of charge −2 by +0.47 eV, so the values aren't converged to better than that. In HSE06's charge −1 the atoms that have moved or rebonded reach nearly or right across the cell, so that form may need its own periodic images. In HSE06 the far atoms' potential fits the model of charge −2 poorly, so its correction is less sure.", "HISS": 1.55, "TASK": -0.29, "r²SCAN": -0.27}, {"member": "in charge 0, 2.7 Å into the amorphous Al₂O₃ from interface 1, amorphous Al₂O₃ under amorphous SiO₂; in charge −1, 0.3 Å into the amorphous Al₂O₃ from interface 1, amorphous Al₂O₃ under amorphous SiO₂ (started beside O118)", "note": "In HSE06 these two charges are never the lowest together. In HSE06's charge 0 the added atom has displaced one of the stack's own, which leaves O62 as the interstitial. In HSE06's charge −2 the atoms that have moved or rebonded reach nearly or right across the cell, so that form may need its own periodic images. "}, {"member": "in charge 0, 6.2 Å into the amorphous SiO₂ from interface 1, amorphous Al₂O₃ under amorphous SiO₂; in charge −1, 1.2 Å into the amorphous Al₂O₃ from interface 1, amorphous Al₂O₃ under amorphous SiO₂ (started beside O124)", "note": "In HSE06 these two charges are never the lowest together. In HSE06 these atoms have left their sites in the clean stack, by up to 1.8 Å: in charge −1, O54 and O166; in charge −2, O54. The energies and levels of such a charge include that rearrangement. In charge +1 the atoms ended in different forms in HSE06 and r²SCAN, so part of their difference is one of structure. In HSE06's charge −1 and −2 the stack has rebonded well beyond the defect, and an atom over 5 Å away has moved by over 1 Å. Its energy and levels include that rearrangement. In HSE06's charge −1 the added atom has displaced one of the stack's own, which leaves O54 as the interstitial. A cell of twice the area moves HSE06's energy of charge +1 by -0.28 eV and 0 by -0.18 eV, so the values aren't converged to better than that. In a cell of twice the area, charge +1 and 0 relaxed to other bonds, which is part of its change there. In HSE06's charge −2 the atoms that have moved or rebonded reach nearly or right across the cell, so that form may need its own periodic images. ", "HSE06": 2.47, "HISS": 3.26, "TASK": 1.14, "r²SCAN": 1.13}, {"member": "in charge 0, 5.6 Å into the amorphous SiO₂ from interface 1, amorphous Al₂O₃ under amorphous SiO₂; in charge −1, 5.1 Å into the amorphous SiO₂ from interface 1, amorphous Al₂O₃ under amorphous SiO₂ (started beside O211)", "note": "In HSE06 these two charges are never the lowest together. A cell of twice the area moves HSE06's energy of charge +1 by -0.27 eV, 0 by -0.21 eV and −1 by -0.21 eV, so the values aren't converged to better than that.", "HSE06": 3.79, "HISS": 4.38, "TASK": 3.05, "r²SCAN": 2.75}]}, {"quantity": "the formation energy of charge 0, in eV, with atoms exchanged with their elements"}, {"quantity": "the level +1/0, in eV over the valence edge of amorphous Al₂O₃", "methods_and_checks": ["Plane-wave PAW DFT, with waves that fade out about a cutoff of 510 eV and end at 561, the one k-point (¼, ¼, ¼) and 0.01 eV of Gaussian smearing. The meta-GGA r²SCAN and the screened hybrid HSE06 each relaxed all the atoms, at a fixed lattice. Each cell is a periodic stack of 200 to 350 atoms or so, and a charge's images are corrected for in a model of layered dielectrics. Each charge has the lowest form that a search found near that site with the charge kept at the defect. Where a level lies outside the stack's gap, one of its charges is only metastable, and may lie several eV over a form that gives its carrier to the bands. A layer's band edges are calculated apart, in the same functional on a k-mesh, and lined up by the potential at its inner atoms. They are the bulk material's, and lack a thin layer's confinement, though a monolayer's are those of the lone sheet. A crystal's have r²SCAN's shift from spin–orbit coupling, which nothing else has, and a glass's lie in the tails of its bands. Against 10 measured levels of dangling bonds at Si and SiC under SiO₂, HSE06 was 0.58 eV off on average (28% of the gap). That failed our check, as it did no better between like cases than predicting no change. On Si its +1/0 levels were on average 0.31 eV too low (28%), and its 0/−1 levels 0.13 eV too high (12%). Against 46 measured levels of main-group defects in bulk crystals, placed in the middle of such stacks' channels, HSE06 gave a value for 43, and was 0.13 eV off on average (7% of the gap). That missed our marks, but beat predicting no change between like cases. Against 24 measured levels of transition metals placed likewise, HSE06 was 0.18 eV off on average (13% of the gap). That passed our check. Against 9 measured levels in insulators, which are less surely assigned, HSE06 gave a value for 7, and was 0.54 eV off on average (8% of the insulator's calculated gap), mostly too low. That missed our marks, but beat predicting no change between like cases. Against 36 measured valence offsets at insulators, HSE06 was 0.73 eV off on average (36% of their size), mostly too low. That missed our marks, but beat predicting no change between like cases. HSE06's isotropic hyperfine couplings were a median of 22% from 9 measured ones. That missed our marks, but beat predicting no change between like cases."], "members": [{"member": "in charge +1, 3.4 Å into the amorphous Al₂O₃ from interface 1, amorphous Al₂O₃ under amorphous SiO₂; in charge 0, 4.7 Å into the amorphous Al₂O₃ from interface 1, amorphous Al₂O₃ under amorphous SiO₂ (started beside O175)", "note": "In HSE06 these atoms have left their sites in the clean stack, by up to 1.8 Å: in charge +1 and 0, O188; in charge −1 and −2, O175, O188 and O191. The energies and levels of such a charge include that rearrangement. In HSE06's charge −2 the added atom has displaced one of the stack's own, which leaves O191 as the interstitial. A cell of twice the area moves HSE06's energy of charge −1 by +0.19 eV and −2 by +0.24 eV, so the values aren't converged to better than that.", "HSE06": 0.04, "HISS": 0.43, "TASK": -0.7, "r²SCAN": -0.64}, {"member": "in charge +1, 2.4 Å into the amorphous Al₂O₃ from interface 1, amorphous Al₂O₃ under amorphous SiO₂; in charge 0, 2.6 Å into the amorphous Al₂O₃ from interface 1, amorphous Al₂O₃ under amorphous SiO₂ (started beside O128)", "note": "In HSE06 these two charges are never the lowest together. In HSE06's charge −1 and −2 the stack has rebonded well beyond the defect, and an atom over 5 Å away has moved by over 1 Å. Its energy and levels include that rearrangement. In HSE06's charge +1, 0 and −2 the added atom has displaced one of the stack's own, which leaves O98 or O96 as the interstitial. In HSE06's charge −1 the added atom has pushed one of the stack's own over 2 Å away. The place given is the added atom's, and the trap may lie several Å from it. A cell of twice the area moves HSE06's energy of charge −2 by +0.47 eV, so the values aren't converged to better than that. In HSE06's charge −1 the atoms that have moved or rebonded reach nearly or right across the cell, so that form may need its own periodic images. In HSE06 the far atoms' potential fits the model of charge −2 poorly, so its correction is less sure.", "HSE06": 0.99, "HISS": 1.47, "TASK": 0.29}, {"member": "in charge +1, 2.7 Å into the amorphous Al₂O₃ from interface 1, amorphous Al₂O₃ under amorphous SiO₂; in charge 0, 2.0 Å into the amorphous Al₂O₃ from interface 1, amorphous Al₂O₃ under amorphous SiO₂ (started beside O194)", "note": "In HSE06 these atoms have left their sites in the clean stack, by up to 1.6 Å: in charge 0, −1 and −2, O194. The energies and levels of such a charge include that rearrangement. In charge 0 the atoms ended in different forms in HSE06 and r²SCAN, so part of their difference is one of structure. A cell of twice the area moves HSE06's energy of charge −1 by +0.24 eV and −2 by +0.46 eV, so the values aren't converged to better than that. In HSE06's charge 0 the atoms that have moved or rebonded reach nearly or right across the cell, so that form may need its own periodic images. ", "HSE06": 0.69, "HISS": 1.27, "TASK": -0.19}, {"member": "in charge +1, 2.0 Å into the amorphous Al₂O₃ from interface 1, amorphous Al₂O₃ under amorphous SiO₂; in charge 0, 2.0 Å into the amorphous Al₂O₃ from interface 1, amorphous Al₂O₃ under amorphous SiO₂ (started beside O98)", "note": "In HSE06 these two charges are never the lowest together. In HSE06 these atoms have left their sites in the clean stack, by up to 2.2 Å: in charge +2, +1 and 0, O94; in charge −1, O62 and O194; in charge −2, O194. The energies and levels of such a charge include that rearrangement. In HSE06's charge −1 and −2 the stack has rebonded well beyond the defect, and an atom over 5 Å away has moved by over 1 Å. Its energy and levels include that rearrangement. In HSE06's charge +2, +1 and 0 the added atom has pushed one of the stack's own over 2 Å away. The place given is the added atom's, and the trap may lie several Å from it. In HSE06's charge +2, +1, 0, −1 and −2 the atoms that have moved or rebonded reach nearly or right across the cell, so that form may need its own periodic images. In HSE06 the far atoms' potential fits the model of charge −2 poorly, so its correction is less sure.", "HSE06": 1.24, "HISS": 1.79, "TASK": 0.39, "r²SCAN": 0.37}, {"member": "in charge +1, 1.7 Å into the amorphous SiO₂ from interface 1, amorphous Al₂O₃ under amorphous SiO₂; in charge 0, 3.4 Å into the amorphous Al₂O₃ from interface 1, amorphous Al₂O₃ under amorphous SiO₂ (started beside O196)", "note": "In charge +1 the atoms ended in different forms in HSE06 and r²SCAN, so part of their difference is one of structure.", "HSE06": 0.84, "HISS": 1.33, "TASK": 0.28, "r²SCAN": 0.09}, {"member": "in charge +1, 5.8 Å into the amorphous SiO₂ from interface 1, amorphous Al₂O₃ under amorphous SiO₂; in charge 0, 5.6 Å into the amorphous SiO₂ from interface 1, amorphous Al₂O₃ under amorphous SiO₂ (started beside O211)", "note": "A cell of twice the area moves HSE06's energy of charge +1 by -0.27 eV, 0 by -0.21 eV and −1 by -0.21 eV, so the values aren't converged to better than that.", "HSE06": 0.17, "HISS": 0.69, "TASK": -0.56}, {"member": "in charge +1, 6.2 Å into the amorphous SiO₂ from interface 1, amorphous Al₂O₃ under amorphous SiO₂; in charge 0, 6.2 Å into the amorphous SiO₂ from interface 1, amorphous Al₂O₃ under amorphous SiO₂ (started beside O124)", "note": "In HSE06 these atoms have left their sites in the clean stack, by up to 1.8 Å: in charge −1, O54 and O166; in charge −2, O54. The energies and levels of such a charge include that rearrangement. In charge +1 the atoms ended in different forms in HSE06 and r²SCAN, so part of their difference is one of structure. In HSE06's charge −1 and −2 the stack has rebonded well beyond the defect, and an atom over 5 Å away has moved by over 1 Å. Its energy and levels include that rearrangement. In HSE06's charge −1 the added atom has displaced one of the stack's own, which leaves O54 as the interstitial. A cell of twice the area moves HSE06's energy of charge +1 by -0.28 eV and 0 by -0.18 eV, so the values aren't converged to better than that. In a cell of twice the area, charge +1 and 0 relaxed to other bonds, which is part of its change there. In HSE06's charge −2 the atoms that have moved or rebonded reach nearly or right across the cell, so that form may need its own periodic images. ", "HSE06": 0.56, "HISS": 1.09, "TASK": -0.27, "r²SCAN": -0.48}]}, {"quantity": "the formation energy of charge +1, in eV, with atoms exchanged with their elements and the Fermi level at the valence edge of amorphous Al₂O₃"}]}